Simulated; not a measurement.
{"formula": "BaLaSe2F", "space_group": "P4/nmm", "property": "relaxed structure and formation energy", "method": {"name": "r²SCAN+rVV10", "program": "dft"}, "notes": ["A learned potential took the relaxation's first steps, and DFT finished it. No distortion of lower symmetry was looked for, except any that an order of spins or orbitals brings, so the crystal may be unstable against one.", "The hull is built from a list of measured and predicted phases of these elements, in the same method. Most of those were relaxed by a learned potential and then loosely by DFT, which in a few left the potential's cell as it was.", "A label such as Se1 counts that element's sites, in the structure's order.", "The formation energy is relative to bcc Ba, double hcp La, trigonal Se and F₂ molecules.", "Our list of phases has no other structure of this formula, so none was compared."], "caution": "Some of these results are doubtful; see the notes after them.", "values": {"formation_energy_eV_per_atom": -2.871, "energy_above_hull_meV_per_atom": 115, "cohesive_energy_eV_per_atom": 5.42, "band_gap_eV": 0.53, "gap_is_direct": true, "least_direct_gap_eV": 0.53, "density_g_per_cm3": 5.36, "volume_Å3_per_atom": 28.09, "magnetic_order": "none", "dimensions_of_bonding": 3, "is_polar": false, "nearest_neighbours_Å": {"Ba–F": 2.64, "La–Se": 2.72}, "neighbours": {"Ba": "4 F at 2.64 Å and 4 Se at 3.38 Å", "La": "6 Se (1 at 2.72, 4 at 3.10 and 1 at 3.22 Å) [LaSe₆ octahedron, uneven bonds, angles 82 to 98°]", "Se1": "5 La (4 at 3.10 and 1 at 3.22 Å)", "Se2": "1 La at 2.72 Å and 4 Ba at 3.38 Å", "F": "4 Ba at 2.64 Å"}, "lowest_mixture_of_other_formulas": [{"formula": "LaSeF", "space_group": "P6_3/mmc", "share_of_atoms": 0.6, "formation_energy_eV_per_atom": -3.38, "structure_is_from": "the Materials Project"}, {"formula": "BaSe", "space_group": "Fm-3m", "share_of_atoms": 0.4, "formation_energy_eV_per_atom": -2.395, "structure_is_from": "the Materials Project"}], "energy_above_that_mixture_meV_per_atom": 115}, "structure": {"origin_choice": 2, "cell": {"a": 4.346, "c": 14.874}, "sites": [["Ba", "2c", 0.25, 0.25, 0.1003], ["La", "2c", 0.25, 0.25, 0.6222], ["Se", "2c", 0.25, 0.25, 0.406], ["Se", "2c", 0.25, 0.25, 0.8049], ["F", "2a", 0.75, 0.25, 0]], "relaxed_in": "r²SCAN+rVV10", "before_relaxation": {"source": "a calculated one from the Alexandria database", "space_group": "P4/nmm", "origin_choice": 2, "cell": {"a": 4.374, "c": 15.222}, "sites": [["Ba", "2c", 0.25, 0.25, 0.102], ["La", "2c", 0.25, 0.25, 0.6204], ["Se", "2c", 0.25, 0.25, 0.4083], ["Se", "2c", 0.25, 0.25, 0.8], ["F", "2a", 0.75, 0.25, 0]]}}, "notes_on_the_results": {"notes": ["With a gap as narrow as this crystal's, r²SCAN+rVV10 can put the wrong valley lowest, as it does in Ge.", "Through its 4 Se and 4 F, Ba shares faces with 4 Ba, edges with 4 Ba, and corners with 4 Ba and 4 La. Through its 6 Se, La shares edges with 8 La, and corners with 4 Ba and 4 La (La–Se–La 164°).", "No moments survive from a start with parallel spins.", "The band gap is direct, at Γ.", "At its size, the gap in r²SCAN+rVV10 is typically 20 to 40% too narrow, by our tests, and can be under half the real one."], "on_the_method": {"known_error": "On compounds with a large volume per atom in our tests, it missed measured formation enthalpies by 0.06 eV per atom and volumes by 1.7% on average. Its competing phases and elements may have used any of our builds. Put on one zero, their energies agreed within 0.13 meV per atom in nine of ten, but about one magnetic run in fifty ended in another state."}}, "run_times": {"relaxation_and_ground_state": ["The learned potential PET-MAD, first guess at the structure, which DFT may not use (10 atoms): 17 s on 4 vCPUs (AMD EPYC).", "r²SCAN+rVV10 single point, 2 runs (10 atoms): 15 s (32 k-points, spin-polarised) and 16 s (144 k-points) on 4 vCPUs (AMD EPYC).", "r²SCAN+rVV10 relaxation (10 atoms, 64 k-points, 6 steps): 21 s on 4 vCPUs (AMD EPYC).", "r²SCAN+rVV10 single point with band energies (10 atoms, 100 k-points, bands at 66 k-points): 9 s on 16 vCPUs (AMD EPYC).", "r²SCAN+rVV10 single point with band energies, 4 runs (10 atoms, 100 k-points): from 10 s (bands at 10 k-points) to 19 s (bands at 5 k-points) on 4 vCPUs, summing to 60 s.", "Together these used 11 vCPU-minutes."]}}